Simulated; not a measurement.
{"formula": "Ca3Cu2Zn7", "space_group": "R-3m", "property": "Bader charges", "method": {"name": "r²SCAN, with Bader's analysis of the density", "program": "our DFT code", "known_error": "In our tests on over 100 crystals, our DFT code's and VASP's mean charges of an element differed by 0.01 e in the median, and by about 0.3 e at most, in perchlorates, where our DFT code's match a calculation with all the electrons."}, "notes": ["Sites are numbered by element in the order of the structure's list, and are given only where an element's atoms differ by 0.05 e or more.", "A Bader charge is not an oxidation state: in a salt it's usually smaller, and in an alloy it also counts how the atoms share the space.", "Our own script averages the atoms' charges, and gives any maximum of the density on a bond between two like atoms of a non-metal or metalloid to those atoms.", "Electrons between the atoms, as in an electride, count as an atom's unless the density has a maximum there."], "values": {"mean_charges_e": {"Ca": 1.32, "Cu": -0.39, "Zn": -0.46}, "charges_of_unlike_sites_e": {"Ca1": 1.39, "Ca2": 1.29, "Zn1": -0.72, "Zn2": -0.41}, "mean_basin_volumes_Å3": {"Ca": 14.2, "Cu": 16.5, "Zn": 19.7}}, "structure": {"cell": {"a": 5.385, "c": 25.487}, "sites": [["Ca", "3a", 0, 0, 0], ["Ca", "6c", 0, 0, 0.1435], ["Cu", "6c", 0, 0, 0.3335], ["Zn", "3b", 0, 0, 0.5], ["Zn", "18h", 0.1663, 0.8337, 0.2545]], "relaxed_in": "r²SCAN", "starting_structure": "a calculated one from the Alexandria database"}, "ground_state": {"method": "r²SCAN", "program": "our DFT code", "energy_above_hull_meV_per_atom": 31, "magnetic_order": "none"}, "run_times": {"this_property": ["Our DFT code, r²SCAN single point with Bader charges (12 atoms, 500 k-points): 30 s on 4 vCPUs (AMD EPYC)."]}}